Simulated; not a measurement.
{"formula": "Zr2IrGa3", "space_group": "P6_3/mmc", "property": "magnetic moments under pressure", "method": {"name": "r²SCAN, from cells of slightly less and more volume with the shape and atoms relaxed, at 0 K", "program": "dft", "known_error": "In our tests of r²SCAN on three strongly magnetic metals, the net moment's fall with pressure was within 12% of the measured one in two of them, but three times too small in YFe₂, and in 29 crystals whose d ln m/d ln V was 1 or more, another meta-GGA found no magnetic order in half, and typically differed by a factor of two in the rest."}, "notes": ["The values leave out spin–orbit coupling."], "caution": "Some of these results are doubtful; see the notes after them.", "structure": {"cell": {"a": 5.259, "c": 8.375}, "sites": [["Zr", "4f", "1/3", "2/3", 0.0627], ["Ir", "2a", 0, 0, 0], ["Ga", "6h", 0.8303, 0.6606, 0.25]], "relaxed_in": "r²SCAN", "starting_structure": "a calculated one from the Alexandria database"}, "values": {"log_moment_slope_with_log_volume": null, "hydrostatic_bulk_modulus_GPa": 144}, "ground_state": {"method": "r²SCAN", "program": "dft", "energy_above_hull_meV_per_atom": 56, "magnetic_order": "ferromagnetic"}, "notes_on_the_results": {"notes": ["With 2% less and more volume (steps of 0.02 in ln V), and the shape and atoms relaxed, in the same magnetic order, the pressure changes by +2.83 and −2.92 GPa, which is a bulk modulus of 144 GPa. Each 1% of volume changes a by 0.38% and c by 0.24%.", "The integral of the spin density's size, which is 0.27 μB per atom, changes by −42.73% when squeezed and by +7.78% when stretched. Those make no single slope, as where the spin state changes. The squeezed side alone gives a d ln m/d ln V of 21.36 and the stretched side 3.89, and neither counts as a result.", "Its elastic constants give a hydrostatic bulk modulus of 154 GPa instead, so the modulus and any slopes are rough.", "The remaining notes are on the crystal's structure and ground state.", "DFT often gives a metal weak moments that the real one lacks, so this one's may not be real."]}, "run_times": {"this_property": ["r²SCAN relaxation in a fixed cell, 9 runs (12 atoms, 600 k-points, spin-polarised): from 30 s (1 step) to 2.4 min (5 steps) on 16 vCPUs (Intel Xeon), summing to 9.4 min."]}}